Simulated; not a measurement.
{"formula": "Fr3MoCl6", "space_group": "P-31c", "property": "electric field gradients and quadrupole couplings", "method": {"name": "r²SCAN+U+rVV10 (U = 2.7 eV on Mo)", "program": "dft", "known_error": "In our tests on 74 crystals, none a known magnet or with a U, 83 quadrupole couplings lay typically 10% from the measured ones, but small ones can be far off, and in four salts with nearly degenerate d orbitals Fe's Mössbauer splittings were mostly 1.6 to 3 times too large."}, "notes": ["The gradients are for atoms at rest. Vzz is the tensor's principal value of largest size. A coupling is the size of eQVzz/h, for the isotope's tabulated quadrupole moment Q (Stone, IAEA, INDC(NDS)-0833, 2021). A site's number counts its element's sites in the structure's order.", "We haven't compared a gradient at Fr1 and Fr2 with measurement, so the known error doesn't cover it.", "The gradients are those of the magnetic state, whose order, uneven filling of the orbitals or slight distortion can give a site a gradient or an asymmetry that the structure's symmetry forbids. Where it makes a site's atoms differ, the largest is given. An NQR line leaves out the hyperfine field of that order, which would split it.", "The values leave out spin–orbit coupling.", "The remaining notes are on the crystal's structure and ground state.", "Nearly all the compounds of Fr from which the hull is built are copies of like elements' compounds, so a missing competing phase is likelier than usual.", "r²SCAN+U+rVV10 can choose the wrong magnetic order, or give one to a crystal that really has none."], "caution": "The crystal's structure or ground state is in some doubt; see the notes after the results.", "values": {"sites": {"Fr1": {"Vzz_1e21_V_per_m2": 17.0, "asymmetry": 0.0}, "Fr2": {"Vzz_1e21_V_per_m2": 4.75, "asymmetry": 0.0}, "Mo": {"Vzz_1e21_V_per_m2": 0.075, "asymmetry": 0.0, "isotope": "95Mo", "quadrupole_coupling_size_MHz": 0.04, "highest_NQR_line_MHz": 0.012}, "Cl": {"Vzz_1e21_V_per_m2": 10.5, "asymmetry": 0.07, "Vzz_axis": "towards a neighbouring Mo", "isotope": "35Cl", "quadrupole_coupling_size_MHz": 20.8, "highest_NQR_line_MHz": 10.4}}}, "structure": {"cell": {"a": 8.418, "c": 13.401}, "sites": [["Fr", "2a", 0, 0, 0.25], ["Fr", "4f", "1/3", "2/3", 0.5723], ["Mo", "2c", "1/3", "2/3", 0.25], ["Cl", "12i", 0.0967, 0.4218, 0.1426]], "relaxed_in": "r²SCAN+U+rVV10 (U = 2.7 eV on Mo)", "starting_structure": "a guess, made by putting other elements into another crystal's structure, with its cell estimated from like compounds, by learned potentials and a fit to DFT's volumes"}, "ground_state": {"method": "r²SCAN+U+rVV10", "program": "dft", "energy_above_hull_meV_per_atom": 63, "magnetic_order": "ferromagnetic", "kind_of_order_is_decided_in_this_method": false}, "notes_on_the_results": {"notes": ["Among the atoms of Cl, Vzz lies along 6 different directions.", "By Löwdin's projections, Cl's p orbital along the axis of Vzz holds 1.75 electrons, and the two across it 1.94 each on average. These counts move charge from anions to cations, so they compare only between sites with like neighbours, and to about 0.03 electron. In our tests an imbalance of under 0.2 electron followed the gradient poorly.", "The remaining notes are on the crystal's structure and ground state.", "The magnetic order is undecided, since the lowest states are too close to rank with confidence. The spins lie 8.3 Å or more apart and hardly couple, so they would be paramagnetic at all but the lowest temperatures.", "The gap depends on the order: in r²SCAN+U+rVV10 and on the same k-points, another state, with opposed spins and no net moment, has a gap that is 0.06 eV wider.", "The gap in r²SCAN+U+rVV10 may be too narrow, but a U on Mo or W can also open a gap in a crystal that is really a metal."]}, "run_times": {"this_property": ["r²SCAN+U+rVV10 single point with electric field gradients (20 atoms, 48 k-points, spin-polarised): 56 s on 16 vCPUs (Intel Xeon).", "r²SCAN+U+rVV10 single point (20 atoms, 48 k-points, spin-polarised): 54 s on 16 vCPUs (Intel Xeon).", "Together these used 29 vCPU-minutes."]}}